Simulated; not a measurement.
{"material": "amorphous SiO₂/largely crystalline HfO₂ with an oxide layer of 75% Pb and 25% Ta", "family": "dipole layers between amorphous silica and largely crystalline hafnia", "design": {"dopant": "Pb", "codopant": "Ta", "share": 25}, "added_cations_1e14_per_cm2": {"Pb": 5.44, "Ta": 1.81}, "method": "Learned potentials made this structure. NEP89 quenched the two films, and PET-MAD relaxed them, and then, with every mass set to 25 u, melted the middle of the stack at 5000 K, held it at 3200 K for 4.5 ps, cooled it to 1400 K in 9 ps and then to 100 K, and relaxed it. r²SCAN at 500 eV (PAW, Γ point, dipole correction) then relaxed it for up to 12 steps, towards 0.12 eV/Å. Atoms tagged 0 stayed where the potentials put them, and those tagged 2 moved as one body. The undoped stacks' and crystalline oxides' values were calculated beforehand in the DFT code, with the same PAW files. A threshold shift is the vacuum step of a blank, which is the same stack with a layer of HfO₂, less this stack's.", "check_against_measurements": "This method missed its check: for six elements, differences between mean shifts were 0.32 V off, where 0.25 was allowed and predicting no change gives 0.44. That supports a large change's direction, and not its size. The other quantities are unchecked. No measured shift was compared for Pb.", "limits": "There is no silicon channel, gate metal or fixed charge, and the layer was put at the interface by hand. The potentials have no explicit long-range electrostatics. PET-MAD's energies favour large dipoles more than r²SCAN's do, so it probably exaggerates differences between layers. The slab's free faces can set its gap. The melt's height is fixed by an assumed volume for each oxide, which the added thickness mostly repeats.", "note": "This is one small glass. Its step scatters from glass to glass by 0.6 to 1.2 V, depending on the layer, so only the mean of many is a prediction. A state's shares are as the DFT code divides it among the atoms, and another division would give other shares.", "zero_of_the_shifts": "The blank only adds HfO₂ to HfO₂, which should shift nothing, yet its vacuum step lies 0.26 ± 0.05 V from that of the stack with no layer, for an unknown cause. So the zero of these shifts is unsure by about that much, and those from the blank were mostly more negative than the measured ones.", "threshold_shift_of_all_cells_V": {"mean": -0.718, "standard_error": 0.073, "cells": 128, "mean_from_the_stack_with_no_layer": -0.453}, "r2SCAN": {"vacuum_step_hafnia_less_silica_eV": -1.053, "slab_gap_eV": 3.076, "highest_filled_state_shares": {"O": 0.8, "Si": 0.04, "Hf": 0.0, "Pb": 0.16, "Ta": 0.0}, "lowest_empty_state_shares": {"O": 0.32, "Si": 0.01, "Hf": 0.01, "Pb": 0.64, "Ta": 0.01}, "threshold_shift_V": 0.279, "largest_force_left_eV_per_angstrom": 0.269, "dopants": {"Pb": {"effective_coordination_number": 2.81, "oxygen_bond_angstrom": 2.305, "share_of_its_oxygens_on_Si": 0.47, "share_of_its_oxygens_on_Hf": 0.47}, "Ta": {"effective_coordination_number": 5.45, "oxygen_bond_angstrom": 1.971, "share_of_its_oxygens_on_Si": 0.0, "share_of_its_oxygens_on_Hf": 0.82}}, "Si_O_Si_bridges": 43, "oxygens_on_one_Si": 10, "O_O_bonds": 0}, "structure_from_the_learned_potentials": {"cell_angstrom": [10.5, 10.5, 30.0], "elements": "O O O O O O Si O O O O Si O Si O O O O O O Si Si O O O Si O O Si Si O O Si O O O Si Si O O O Si O Si O Si O O O O O Si Si Si O O Si Si O Si O Si O Si O O O Si O O O Si O O O Hf O O O Hf Hf Hf O O O Hf Hf O O O O O O O O O O O Hf O O Hf O Hf O Hf O O Hf Hf O O Hf O O Hf Hf Hf O O O O O Hf Hf Hf O O O O O O Hf O O O Hf Hf O O Hf Hf O O Pb O O Pb O O O Ta Pb Ta Pb O O O O O Pb O Pb", "tags": "1000110101101101010001000110101111010011010010111001100011011011001000101211222212112122121222211111122121122121211221122221211112122112111222121111111111111111111", "positions_angstrom": [[10.019, 4.907, 12.298], [0.661, 9.747, 8.299], [6.392, 0.08, 6.034], [7.056, 6.276, 7.924], [9.883, 2.382, 11.661], [6.675, 4.346, 9.835], [3.548, 4.322, 8.546], [6.525, 1.783, 12.678], [1.014, 5.761, 5.676], [2.05, 8.912, 10.521], [4.852, 9.989, 12.37], [2.032, 4.522, 5.975], [4.637, 7.323, 11.258], [6.958, 10.002, 9.98], [0.21, 8.219, 6.181], [8.712, 2.087, 9.546], [8.786, 9.761, 7.024], [3.537, 5.496, 9.655], [6.623, 9.384, 8.448], [3.448, 2.837, 9.193], [7.683, 5.137, 8.855], [5.455, 8.506, 11.99], [4.848, 4.446, 7.576], [6.923, 8.059, 6.098], [3.56, 4.6, 5.323], [10.278, 5.955, 9.605], [4.17, 4.712, 12.041], [0.083, 6.417, 8.087], [1.603, 10.114, 9.557], [8.781, 2.547, 8.048], [3.836, 6.814, 14.789], [2.301, 6.572, 11.806], [5.319, 1.05, 11.931], [6.734, 8.757, 11.017], [0.452, 0.403, 5.92], [1.798, 3.429, 11.996], [10.4, 6.648, 6.477], [6.131, 1.59, 6.601], [0.408, 4.476, 10.004], [6.1, 5.427, 14.512], [1.228, 3.154, 5.526], [0.309, 3.764, 11.49], [7.602, 1.926, 7.16], [0.953, 1.858, 6.487], [0.164, 7.189, 10.554], [5.069, 4.354, 5.97], [8.697, 5.904, 9.857], [5.975, 7.867, 13.384], [9.113, 4.238, 14.574], [2.431, 1.623, 7.096], [10.278, 2.245, 7.541], [3.276, 3.452, 12.673], [9.586, 1.19, 10.551], [3.51, 1.493, 8.289], [5.62, 2.829, 5.649], [5.017, 1.381, 7.755], [5.467, 6.879, 14.582], [9.802, 5.468, 13.825], [8.871, 6.285, 5.991], [3.68, 6.017, 11.173], [0.6, 0.66, 10.326], [7.275, 6.494, 6.332], [8.875, 6.784, 13.804], [1.311, 7.826, 11.49], [2.263, 4.556, 7.587], [8.531, 4.134, 7.916], [8.529, 10.398, 10.519], [10.399, 9.663, 6.853], [6.222, 5.468, 5.577], [3.064, 0.186, 9.098], [0.652, 8.54, 12.749], [7.186, 9.444, 6.913], [9.367, 0.831, 19.257], [4.087, 10.123, 24.665], [2.243, 1.232, 18.92], [9.301, 7.463, 20.505], [9.323, 2.476, 22.663], [7.583, 7.683, 24.619], [7.589, 10.126, 24.667], [5.834, 3.724, 24.247], [5.854, 2.854, 20.535], [7.586, 1.065, 23.142], [9.503, 3.683, 18.737], [7.513, 1.314, 20.98], [4.085, 2.43, 24.614], [2.332, 5.364, 15.459], [4.089, 6.31, 23.141], [9.336, 10.446, 22.853], [4.607, 7.265, 18.719], [4.084, 4.873, 24.673], [7.459, 10.161, 17.588], [2.329, 2.47, 22.662], [0.589, 4.87, 24.677], [9.331, 7.724, 22.662], [5.838, 10.447, 22.85], [2.119, 6.381, 19.069], [0.325, 8.896, 20.32], [5.64, 9.578, 19.859], [2.389, 2.64, 20.541], [7.612, 6.446, 21.077], [4.078, 3.861, 20.802], [5.839, 8.975, 24.24], [5.832, 2.473, 22.659], [3.946, 5.254, 19.164], [7.584, 4.875, 24.677], [9.408, 2.57, 20.502], [2.651, 9.393, 19.692], [0.579, 2.428, 24.618], [9.333, 3.725, 24.252], [6.022, 7.615, 20.23], [5.838, 5.194, 22.857], [4.061, 1.287, 20.917], [7.586, 6.313, 23.147], [0.781, 5.852, 14.386], [4.089, 6.654, 20.969], [2.34, 8.972, 24.24], [0.59, 6.307, 23.145], [3.936, 7.638, 16.899], [7.125, 6.944, 18.736], [2.345, 7.719, 22.655], [7.579, 2.432, 24.62], [4.093, 7.681, 24.613], [9.338, 5.198, 22.865], [2.194, 7.651, 20.578], [4.086, 1.061, 23.14], [0.713, 4.862, 18.822], [0.551, 6.506, 21.094], [4.255, 9.726, 17.249], [0.628, 3.741, 20.619], [0.595, 7.678, 24.612], [5.793, 4.411, 19.039], [2.338, 5.192, 22.855], [9.337, 8.976, 24.245], [5.792, 7.802, 15.932], [7.711, 3.76, 20.508], [0.587, 10.119, 24.67], [7.775, 5.057, 18.801], [4.102, 0.191, 19.081], [9.693, 6.346, 18.816], [2.334, 10.444, 22.851], [0.585, 1.06, 23.144], [2.335, 3.724, 24.247], [0.483, 9.751, 17.64], [5.839, 7.722, 22.655], [6.071, 10.076, 15.867], [2.516, 3.839, 18.869], [0.916, 4.614, 16.819], [10.386, 7.775, 16.617], [3.09, 3.834, 14.258], [7.66, 4.348, 16.986], [7.988, 9.013, 20.285], [0.75, 10.457, 19.29], [5.696, 3.906, 16.011], [7.408, 0.077, 19.38], [9.002, 8.726, 12.933], [2.003, 7.311, 16.491], [4.007, 2.046, 12.204], [3.936, 5.402, 17.011], [0.668, 1.23, 20.991], [5.895, 0.682, 10.385], [9.524, 3.077, 16.304], [5.855, 1.464, 18.963], [7.099, 3.986, 12.029]]}, "structure_after_r2SCAN": {"cell_angstrom": [10.5, 10.5, 30.0], "elements": "O O O O O O Si O O O O Si O Si O O O O O O Si Si O O O Si O O Si Si O O Si O O O Si Si O O O Si O Si O Si O O O O O Si Si Si O O Si Si O Si O Si O Si O O O Si O O O Si O O O Hf O O O Hf Hf Hf O O O Hf Hf O O O O O O O O O O O Hf O O Hf O Hf O Hf O O Hf Hf O O Hf O O Hf Hf Hf O O O O O Hf Hf Hf O O O O O O Hf O O O Hf Hf O O Hf Hf O O Pb O O Pb O O O Ta Pb Ta Pb O O O O O Pb O Pb", "tags": "1000110101101101010001000110101111010011010010111001100011011011001000101211222212112122121222211111122121122121211221122221211112122112111222121111111111111111111", "positions_angstrom": [[10.162, 4.764, 12.408], [0.661, 9.747, 8.299], [6.392, 0.08, 6.034], [7.056, 6.276, 7.924], [9.894, 2.297, 11.615], [6.661, 4.352, 9.804], [3.548, 4.322, 8.546], [6.41, 1.528, 12.916], [1.014, 5.761, 5.676], [2.101, 8.795, 10.451], [4.99, 9.657, 12.445], [2.032, 4.522, 5.975], [4.792, 7.026, 11.325], [7.03, 9.841, 10.009], [0.21, 8.219, 6.181], [8.733, 1.983, 9.522], [8.786, 9.761, 7.024], [3.535, 5.479, 9.643], [6.623, 9.384, 8.448], [3.448, 2.837, 9.193], [7.683, 5.137, 8.855], [5.624, 8.203, 12.031], [4.848, 4.446, 7.576], [6.923, 8.059, 6.098], [3.56, 4.6, 5.323], [10.302, 5.904, 9.603], [4.176, 4.404, 11.938], [0.083, 6.417, 8.087], [1.638, 10.047, 9.55], [8.781, 2.547, 8.048], [4.313, 5.901, 14.741], [2.402, 6.434, 11.809], [5.357, 0.742, 12.007], [6.811, 8.537, 10.968], [0.452, 0.403, 5.92], [1.841, 3.198, 11.922], [10.4, 6.648, 6.477], [6.131, 1.59, 6.601], [0.41, 4.421, 10.018], [6.619, 4.823, 13.951], [1.228, 3.154, 5.526], [0.368, 3.648, 11.479], [7.602, 1.926, 7.16], [0.953, 1.858, 6.487], [0.214, 7.077, 10.644], [5.069, 4.354, 5.97], [8.72, 5.88, 9.868], [6.179, 7.464, 13.382], [9.443, 3.679, 14.652], [2.431, 1.623, 7.096], [10.278, 2.245, 7.541], [3.363, 3.065, 12.494], [9.617, 1.075, 10.524], [3.51, 1.493, 8.289], [5.62, 2.829, 5.649], [5.017, 1.381, 7.755], [5.875, 6.17, 14.376], [10.152, 4.974, 14.051], [8.871, 6.285, 5.991], [3.754, 5.8, 11.2], [0.644, 0.562, 10.366], [7.275, 6.494, 6.332], [9.449, 6.406, 14.332], [1.465, 7.714, 11.492], [2.263, 4.556, 7.587], [8.531, 4.134, 7.916], [8.59, 10.275, 10.516], [10.399, 9.663, 6.853], [6.222, 5.468, 5.577], [3.064, 0.186, 9.098], [0.845, 8.368, 12.794], [7.186, 9.444, 6.913], [9.95, -0.708, 19.274], [4.724, 8.655, 24.601], [2.933, -0.133, 18.924], [9.963, 5.973, 20.484], [9.961, 1.008, 22.599], [8.22, 6.215, 24.555], [8.226, 8.657, 24.604], [6.472, 2.256, 24.183], [6.403, 1.362, 20.458], [8.223, -0.403, 23.078], [10.079, 2.09, 18.569], [8.136, -0.18, 20.93], [4.722, 0.962, 24.55], [2.754, 4.435, 15.532], [4.727, 4.842, 23.077], [9.974, 8.978, 22.79], [4.768, 6.156, 18.886], [4.721, 3.405, 24.609], [8.107, 8.691, 17.54], [2.967, 1.002, 22.598], [1.227, 3.402, 24.613], [9.968, 6.256, 22.598], [6.476, 8.979, 22.786], [2.626, 4.867, 19.004], [0.89, 7.303, 19.803], [6.25, 8.134, 19.904], [2.997, 1.266, 20.477], [8.207, 4.998, 20.99], [4.653, 2.444, 20.725], [6.476, 7.507, 24.176], [6.469, 1.005, 22.595], [4.554, 3.837, 19.011], [8.222, 3.406, 24.613], [9.978, 1.086, 20.394], [3.182, 8.103, 19.867], [1.217, 0.96, 24.554], [9.97, 2.256, 24.188], [6.557, 6.163, 20.273], [6.475, 3.726, 22.793], [4.724, -0.101, 20.9], [8.223, 4.845, 23.083], [1.193, 5.111, 14.544], [4.744, 5.101, 20.94], [2.977, 7.504, 24.176], [1.227, 4.839, 23.081], [4.557, 6.491, 16.926], [7.162, 5.223, 18.656], [2.983, 6.251, 22.591], [8.216, 0.963, 24.556], [4.73, 6.212, 24.549], [9.975, 3.73, 22.801], [2.928, 6.188, 20.422], [4.723, -0.407, 23.076], [1.221, 3.399, 18.751], [1.238, 5.108, 21.047], [4.846, 8.527, 17.248], [1.189, 2.288, 20.531], [1.232, 6.21, 24.548], [6.276, 2.726, 18.871], [2.975, 3.724, 22.791], [9.974, 7.508, 24.181], [6.363, 6.771, 15.833], [8.277, 2.27, 20.406], [1.225, 8.651, 24.606], [8.232, 3.519, 18.717], [4.712, -1.234, 19.141], [10.046, 4.726, 18.881], [2.972, 8.976, 22.787], [1.222, -0.408, 23.08], [2.973, 2.255, 24.183], [1.227, 8.788, 17.46], [6.476, 6.254, 22.591], [6.652, 9.046, 15.953], [3.097, 2.449, 18.754], [1.432, 3.411, 16.718], [10.937, 6.843, 16.664], [3.375, 3.142, 14.104], [8.145, 2.916, 16.845], [8.554, 7.408, 20.107], [1.405, 9.069, 19.24], [6.332, 3.044, 15.462], [8.018, -1.431, 19.347], [9.205, 7.922, 12.768], [2.61, 6.273, 16.616], [4.002, 1.669, 11.926], [4.53, 4.288, 16.907], [1.278, -0.222, 20.917], [6.004, 0.505, 10.491], [10.051, 2.058, 15.96], [6.485, -0.058, 18.914], [7.255, 3.634, 11.862]]}, "run_times": ["melt and quench of 2 cells with the learned potential PET-MAD, 64 runs (163 atoms): 2,686 to 6,185 s each on 4 vCPUs (AMD EPYC).", "r²SCAN relaxation, 128 runs (163 atoms): 104 to 767 s each on 16 vCPUs (AMD EPYC, Intel Xeon).", "HSE06 single point, 4 runs (163 atoms): 394 to 766 s each on 16 vCPUs (AMD EPYC, Intel Xeon)."]}